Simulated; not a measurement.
{"formula": "W17O47", "space_group": "P2/m", "property": "surface energy and work function", "of": {"face": "(1 0 -2)", "termination": "O, with O at 0.51 Å beneath it as cut"}, "method": {"name": "r²SCAN on a slab", "program": "dft", "known_error": "In our r²SCAN tests, work functions were 0.2 eV too low on average and up to 0.7 (37 faces of 16 crystals), and five elements' mean surface energies within 21% of measurement; compounds' are untested."}, "notes": ["The surface stress is rough: in our test on one face of a metal, it went from 0.8 to 1.9 N/m with the mesh and the thickness.", "The cut isn't flat, but goes round some atoms.", "The cut breaks 7.7 W–O (1.87 to 2.03 Å) bonds per nm², for the two new faces together.", "The slab's atoms weren't shaken in DFT, so any distortion that orders the orbitals at the face may have been missed. In our tests with a U on six faces whose ions have a choice of orbitals, shaking lowered two surface energies, by 12 and 23%.", "The slab is bare and stoichiometric. A learned potential (PET-OMat) chose its cut and starting positions, from which r²SCAN relaxed it. A reconstruction may have been missed, and no other thickness was tried.", "The values leave out spin–orbit coupling."], "caution": "Some of these results are doubtful; see the notes after them.", "values": {"surface_energy_J_per_m2": 0.77, "work_function_eV": 4.97, "tensile_surface_stress_averaged_over_directions_N_per_m": 2.7, "outer_atoms_move_out_from_slab_middle_A": {"O": 0.18}}, "structure": {"cell": {"a": 12.332, "b": 3.787, "c": 18.867, "beta": 102.6}, "sites": [["W", "1a", 0, 0, 0], ["W", "2m", 0.0021, 0, 0.1938], ["W", "2m", 0.0788, 0, 0.6238], ["W", "2m", 0.2171, 0, 0.4663], ["W", "2m", 0.2586, 0, 0.785], ["W", "2m", 0.2816, 0, 0.9601], ["W", "2m", 0.3044, 0, 0.2903], ["W", "2m", 0.3911, 0, 0.6497], ["W", "2m", 0.4688, 0, 0.1448], ["O", "1b", 0, 0.5, 0], ["O", "2m", 0.0321, 0, 0.1028], ["O", "2m", 0.0717, 0, 0.3996], ["O", "2m", 0.0922, 0, 0.7337], ["O", "2m", 0.1212, 0, 0.5386], ["O", "2m", 0.1444, 0, 0.2457], ["O", "2m", 0.1581, 0, 0.9992], ["O", "2m", 0.1706, 0, 0.8612], ["O", "2m", 0.2434, 0, 0.6768], ["O", "2m", 0.2782, 0, 0.3841], ["O", "2m", 0.3384, 0, 0.5501], ["O", "2m", 0.3602, 0, 0.1945], ["O", "2m", 0.3715, 0, 0.8822], ["O", "2m", 0.3934, 0, 0.045], ["O", "2m", 0.4121, 0, 0.7638], ["O", "2m", 0.4583, 0, 0.3355], ["O", "2n", 0.0051, 0.5, 0.8053], ["O", "2n", 0.083, 0.5, 0.6294], ["O", "2n", 0.2176, 0.5, 0.4677], ["O", "2n", 0.2583, 0.5, 0.7843], ["O", "2n", 0.2852, 0.5, 0.9574], ["O", "2n", 0.3032, 0.5, 0.2855], ["O", "2n", 0.3877, 0.5, 0.6523], ["O", "2n", 0.4764, 0.5, 0.1422]], "relaxed_in": "r²SCAN", "starting_structure": "a calculated one from the Materials Project", "slab": {"atoms": 128, "thickness_A": 16.5, "surface_cell": {"a": 3.79, "b": 27.59, "gamma": 90.0}}}, "ground_state": {"method": "r²SCAN", "program": "dft", "energy_above_hull_meV_per_atom": 0, "magnetic_order": "none", "kind_of_order_is_decided_in_this_method": false}, "notes_on_the_results": {"notes": ["In r²SCAN+U (U = 3 eV on W) the crystal is a metal. Here it's relaxed and cut without the U, which our slabs keep only for closed shells, or for magnets with a clear gap. The slab's d or f electrons may still have settled in other orbitals than the crystal's, which isn't checked directly.", "The remaining notes are on the crystal's structure and ground state.", "The magnetic order is undecided, since the lowest states are too close to rank with confidence.", "The ground state's Fermi level lies about 1.0 eV above a gap of about 1.5 eV, with 8 electrons between them for every 64 atoms."]}, "run_times": {"this_property": ["The learned potential PET-OMat, first guess at the structure, which DFT may not use (64 atoms): 26 s on 4 vCPUs (AMD EPYC).", "The learned potential PET-OMat, screening and relaxations of candidate slabs, 4 runs: from 3.5 min (at most 112 atoms, 1 face) to 31 min (at most 200 atoms, 10 faces) on 16 vCPUs (AMD EPYC), summing to 42 min.", "r²SCAN relaxation in a fixed cell, 4 runs (cell with vacuum): from 89 s (64 atoms, 20 k-points, 9 steps) to 7.9 min (128 atoms, 20 k-points, 17 steps) on 16 vCPUs (AMD EPYC), summing to 13 min.", "r²SCAN single point, 7 runs: from 51 s (64 atoms, 45 k-points, cell with vacuum) to 2.2 min (64 atoms, 270 k-points) on 16 vCPUs (AMD EPYC), summing to 11 min.", "Together these used 18 vCPU-hours.", "These runs were for 4 cuts of its faces together."]}}